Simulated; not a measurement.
{"formula": "LaBi2TaO7", "space_group": "Imma", "property": "dielectric response", "method": {"name": "r²SCAN perturbation theory, at 0 K", "program": "dft", "known_error": "In our tests of r²SCAN on salts of Pb or Bi, without spin–orbit coupling, no electronic permittivity under 10 was compared with a measurement."}, "notes": ["The indices and the reflectance, at normal incidence, hold well below the gap and above the vibrations, and the polarisability is by Clausius and Mossotti's relation. A single permittivity is a mean over directions, and the single index and the reflectance follow from the mean electronic permittivity. The principal indices are listed lowest first, and the birefringence is their spread.", "Tensors have x along a and y in the plane of a and b, and a Born tensor is that of the atom at its site's listed position, with a row for each direction of the field. An element's sites are numbered in the structure's order.", "The listed frequencies are harmonic, at Γ and transverse, with each degenerate set given once, and a negative one is imaginary. Stability away from Γ wasn't calculated.", "The remaining notes are on the crystal's structure and ground state.", "With spin–orbit coupling a gap in r²SCAN is usually too narrow, so it needn't be nearer the real one than the gap without."], "values": {"static_permittivity": null, "electronic_permittivity": 5.83, "ionic_permittivity": null, "refractive_index": 2.42, "principal_refractive_indices": [2.376, 2.433, 2.436], "birefringence": 0.06, "reflectance_below_the_gap": 0.172, "electronic_polarisability_Å3_per_formula_unit": 24.3, "static_permittivity_tensor": null, "electronic_permittivity_tensor": [[5.93, 0, 0], [0, 5.92, 0], [0, 0, 5.64]], "born_charges_e": [{"site": "La", "mean": 4.33, "tensor": [[3.94, 0, 0.64], [0, 4.42, 0], [0.85, 0, 4.64]]}, {"site": "Bi1", "mean": 4.99, "tensor": [[4.42, 0, 0], [0, 6.15, -0.22], [0, -0.5, 4.39]]}, {"site": "Bi2", "mean": 4.95, "tensor": [[4.12, 0, -1.13], [0, 5.29, 0], [-1.18, 0, 5.45]]}, {"site": "Ta", "mean": 8.1, "tensor": [[9.1, 0, 0], [0, 8.16, 0.16], [0, -0.53, 7.05]]}, {"site": "O1", "mean": -3.07, "tensor": [[-2.74, 0, 0], [0, -3.33, 0], [0, 0, -3.13]]}, {"site": "O2", "mean": -3.26, "tensor": [[-1.62, 0, 0], [0, -6.35, 0], [0, 0, -1.8]]}, {"site": "O3", "mean": -3.22, "tensor": [[-3.45, 0, 0], [0, -2.99, 0], [0, 0, -3.23]]}, {"site": "O4", "mean": -3.21, "tensor": [[-3.44, -0.29, -1.14], [-0.26, -2.83, -0.62], [-1.07, -0.57, -3.34]]}], "infrared_active_frequencies_cm-1": [-166, -159, -141, -137, -62, -52, -46, -34, 36, 65, 68, 75, 88, 105, 107, 113, 115, 131, 142, 165, 190, 205, 210, 223, 235, 237, 253, 279, 288, 359, 364, 428, 435, 461, 604], "permittivity_that_each_adds": null, "other_optical_frequencies_cm-1": [-137, 50, 76, 97, 116, 119, 179, 210, 234, 249, 292, 317, 346, 355, 370, 375, 401, 426, 444, 471, 472, 490, 521, 529, 583, 629, 724, 889], "highest_polar_longitudinal_frequency_cm-1": 700}, "structure": {"cell": {"a": 7.674, "b": 7.787, "c": 11.022}, "sites": [["La", "4c", 0.25, 0.25, 0.25], ["Bi", "4a", 0, 0, 0], ["Bi", "4d", 0.25, 0.25, 0.75], ["Ta", "4b", 0, 0, 0.5], ["O", "4e", 0, 0.25, 0.1284], ["O", "4e", 0, 0.25, 0.4725], ["O", "4e", 0, 0.25, 0.869], ["O", "16j", 0.1905, 0.0115, 0.6233]], "relaxed_in": "r²SCAN", "starting_structure": "a calculated one from the Materials Project"}, "ground_state": {"method": "r²SCAN", "program": "dft", "energy_above_hull_meV_per_atom": 80, "magnetic_order": "none"}, "notes_on_the_results": {"notes": ["The static permittivity is too unsure to count as a result. A vibration at Γ is imaginary, at 166i cm⁻¹, so in r²SCAN the crystal would distort, unless zero-point motion or heat holds it. The ions' response holds only at a minimum. Moving the atoms along the vibration at 166i cm⁻¹ would lower the space group to Ima2. From the electrons and the real vibrations alone, the static permittivity would be 31.2 along a, 73.5 along b and 49.9 along c, with a mean of 51.5. That leaves out a polar vibration that came out imaginary or at zero, so a real crystal's value may be far higher for a field along that vibration's dipole.", "The lowest optical vibration's kinetic energy is 80% O and 20% Bi, and the highest one's 100% O.", "By site, the lowest vibration's kinetic energy is 59% O3, 20% O1 and 17% Bi1.", "The structure's symmetry forbids piezoelectricity.", "The remaining notes are on the crystal's structure and ground state.", "Without spin–orbit coupling, a wide gap in r²SCAN of an oxide of Bi is typically within about 10% of the measured edge of absorption."]}, "run_times": {"this_property": ["r²SCAN DFPT Γ-point phonons, permittivity and Born charges with their ground state (22 atoms, 48 k-points, further k-points of its own for the field's response): 2.0 min on 16 vCPUs (Intel Xeon)."]}}